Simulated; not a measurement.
{"film": "amorphous In–Ga–Zn oxide (In:Ga:Zn = 2:3:1)", "defect": "one F in place of an O", "series": "F atoms in place of O in amorphous In–Ga–Zn oxide (In:Ga:Zn = 2:3:1), from site to site", "method": "Plane-wave PAW DFT in our DFT code, at the one k-point (¼, ¼, ¼) and at the film's own fixed lattice. r²SCAN found the structures, with the middle of a smooth cutoff at 330 eV in the searches and then at 540 eV. HSE06, DD-PBE0 and HISS are single points at those structures, at 510 eV. DD-PBE0 has 1/ε∞ = 0.282 of exact exchange, by the film's calculated ε∞, and HISS is a double range-separated hybrid. An even number of electrons was relaxed without spin, and then tested for a lower magnetic state in r²SCAN, but not in the hybrids. \"HSE06, relaxed\" is no single point, but has each structure converged again in HSE06. At each charge DFT relaxed starting structures about the site. Where a first round of those gave a form of the wanted sort, with an even number of electrons, a learned potential proposed more. The lowest form of that sort was taken, which needn't be the lowest in the cell. Where hops were searched, it then settled, step by step, into any lower minimum that it reaches with its charge kept, either over less than 0.2 eV or, if that minimum is no hop away, by a way no higher than its lowest hop. The film wasn't annealed about it. At +1 it's the ion F⁻ at the chosen O's site, or within 2.5 Å of it. At −1, r²SCAN searched for a form that traps two further electrons on metals, of which one lies within 4.2 Å of that site or of the ion. Where there is none, or the level (+1/−1) lies over the conduction edge, it's a shallow donor as far as this search shows, and any such trap is at most metastable. Its starts had the ion at or beside its site, so that form and level are for an ion that has had no time to diffuse away. Parting into a neutral vacancy and a distant ion is often lower, and is estimated apart, where both were calculated. That adds the vacancy's formation energy to that of the added ion that is its cell's lowest in r²SCAN, with no interaction or barrier. Charge 0 wasn't searched, since all three traps of one electron that we tested gave it to the band in a larger cell. A formation energy has the Fermi level at the same method's conduction edge, counts F from ½F₂ and O from ½O₂ at rest, and has Kumagai and Oba's correction for a charge's images. A level (q/q′) is the Fermi level at which those charges' lowest forms tie. Unless they say otherwise, levels are counted from the same method's conduction edge in the perfect cell, with its atoms at rest, so a positive one is in the band. The valence edge is that cell's highest filled level, and a level under it means that the holes would rather be in the band. Two charges' forms may lie at different places, and what is calculated from both then includes the energy of that move. The edges are from a 2×2×2 mesh through Γ. Electrons that spread over more than a quarter of the atoms are the band's, and give no value. Atoms' charges and spins, lengths and harmonic wavenumbers are r²SCAN's, the last with all but the defect's own atoms held. A free energy adds the ideal gases, those atoms' modes and an O₂'s spin states, less the chosen O's three modes for each O of the film that those atoms include or replace, and no other change in the film's vibrations or edges. To see whether the glass itself had relaxed, each of r²SCAN's forms was undone and relaxed, which can miss a gain. A form one hop away wasn't, and may include one. It's the end of a hop that was recorded, and others may end lower. In, Ga and Zn count as bonded to O, F or N within 2.65, 2.35 and 2.5 Å, and to Cl within 0.35 more. Two anions are bonded within 2.1 Å, or 2.3 with Cl. A metal's count of O leaves out an added O₂. Its bond to O is broken or made if it passes that length by 0.15 Å on both sides. Coordinates are in Å from the middle of the defect's anions, or from the O that has most of a lone hole, as are a form's distances to the chosen site and to other forms. The film's change leaves out any atom that is added or taken out, with its bonds.", "film's_making": "The film is modelled by 8 cubic, periodic and stoichiometric cells of 174 atoms, with no surface and no hydrogen of their own. A learned potential cooled each from a melt, at 10 K/ps from 1,900 to 700 K, at no pressure. r²SCAN relaxed the cells to zero pressure, though a cube keeps a shear stress of about 1 GPa, and aged them: it put a vacancy (neutral, and +2) or a proton at each O, or a hydride beside each metal atom, relaxed, undid that and relaxed again, and kept any form that was over 0.04 eV lower with no O–O or metal–metal bond. A wider search can still find lower ones. A sputtered or ALD film isn't made so, and its structure may differ.", "known_errors": "At 30 sites of ten such defects in three compositions, r²SCAN's search was repeated with up to twice the starts and other random shakes. Of their 55 forms, 51 kept their energy within 0.05 eV. The other four differed by 0.3 to 0.5 eV (20 to 35% of r²SCAN's mean gap), two each way, so a search can miss a lower form. The two that fell were among the five traps beside F or Cl, so the level (+1/−1) may well be too high, there by 0.15 eV. In cells four times as large, relaxed again in r²SCAN at the lower cutoff and with no new search, 55 formation energies moved by 0.13 eV, and 39 levels by 0.12 (root mean squares; both about 9% of that gap). Those of charged added O, of two holes and of two trapped electrons moved by up to 0.5. At the same structures, 16 r²SCAN levels differed in VASP by 0.04 eV, and 47 formation energies by 0.08 (root mean squares; 3 and 6% of that gap). From each method's conduction edge, 27 two-electron levels of added O, and of N, F or Cl in an O's place, lay on average 0.60 eV higher in r²SCAN than in the RPA with G₀W₀'s edge, and 0.42 higher in HSE06 (20 and 14% of G₀W₀'s gap). DD-PBE0's and HISS's differed from the RPA's by 2 and 4% of it (root mean squares).", "lab_check": "No energy or level of this defect in an amorphous film was compared with a measurement, so those and their trends with composition are unchecked. In crystals, the enthalpies of making ZnF₂ and GaF₃ from their metals' oxides and F₂, with O₂ given off, were compared with measured ones, at 298 K and with r²SCAN's harmonic modes. HSE06's were 2.5% off (0.05 eV for each F; a root mean square), within our bar of 0.2 eV, r²SCAN's and DD-PBE0's 3%, and HISS's 6%. In crystalline In₂O₃ and ZnO, r²SCAN's search found no form that traps further electrons. That agrees with measured films of In₂O₃ and (Mg,Zn)O, in which F is a shallow donor, though most of their F gives no carrier. HSE06's gap of amorphous InGaZnO₄ is 21% under measured ones, and DD-PBE0's and HISS's are 8 to 9% over.", "cell": {"atoms": "In24 Ga36 Zn12 O102", "side_Å": 12.98, "film's_density_g/cm³": 5.81}, "site": "cell 7, site 93 (In3), an O that was chosen at random, apart from its cell's others", "that_O_in_the_perfect_film": {"its_metals_(and_how_many_O_each_has)": "In at 2.05 Å (4 O), In at 2.08 Å (5 O), In at 2.11 Å (5 O)", "Bader_charge_e": -1.28, "electron's_potential_energy_over_the_mean_at_O_eV": 0.71, "atoms_within_3.5_Å_of_it_xyz": "O 0.00 0.00 0.00; In 1.52 1.37 -0.03; In 0.63 -1.64 -1.12; In -2.03 0.02 -0.57; O -1.15 -1.17 -2.17; O -2.43 -1.32 0.94; O 2.62 0.32 -1.42; O 0.12 -1.66 2.59; O -2.32 2.03 0.01; O 2.14 1.22 1.89; O -0.45 -3.16 0.02; Ga -1.21 -2.50 1.57; Zn 1.08 0.01 3.00; O 0.53 3.12 -0.56; O 2.44 -2.24 -0.19; O 0.54 1.49 -3.08"}, "cell's_gap_eV": {"r²SCAN": 1.61, "HSE06": 2.69, "DD-PBE0": 3.7, "HISS": 3.66, "HSE06, relaxed": 2.75}, "calculated_static_permittivity_in_the_correction": 12.9, "charges": [{"charge": "+1", "starting_structures": "22", "it_is": "a fluoride ion", "its_anions": [{"atom": "F", "its_metals_(and_how_many_O_each_has)": "In at 2.21 Å (5 O), In at 2.27 Å (4 O), In at 2.27 Å (4 O)", "Bader_charge_e": -0.79}], "from_the_chosen_site_Å": 0.2, "film's_change": {"furthest_move": "O by 0.38 Å", "bonds_broken": "1 Zn–O", "bonds_made": "2 In–O"}, "atoms_within_3.5_Å_xyz": "F 0.00 0.00 0.00; In 0.74 -1.65 -1.27; In -2.15 -0.12 -0.71; In 1.76 1.43 -0.12; O -1.05 -1.16 -2.23; O 2.24 0.05 -1.57; O -2.37 -1.41 0.84; O 2.19 0.94 1.76; O -2.33 1.85 -0.10; O 0.16 -1.82 2.43; O 0.48 2.96 -0.68; Zn 1.08 -0.16 2.94; Ga -1.17 -2.65 1.43; O -0.42 -3.23 -0.16; O 2.45 -2.39 -0.28", "its_own_atoms'_wavenumbers_cm⁻¹": [335, 308, 202], "formation_energy_eV": {"r²SCAN": -1.54, "HSE06": -1.33, "DD-PBE0": -0.93, "HISS": -1.06, "HSE06, relaxed": -1.25}, "of_which_the_images'_correction_in_r²SCAN_eV": 0.11, "to_add_for_a_free_energy_eV": {"against": "1 bar of F₂ and 0.2 bar of O₂", "100 °C": -0.07, "250 °C": -0.09, "400 °C": -0.12}}, {"charge": "−1", "starting_structures": "39, of which 27 shared their charge with a band, or had no bond to hold it", "it_is": "a fluoride ion, with two electrons trapped near it", "its_anions": [{"atom": "F", "its_metals_(and_how_many_O_each_has)": "Ga at 2.02 Å (4 O), In at 2.05 Å (4 O)", "Bader_charge_e": -0.79}], "trapped_electrons": {"of_the_highest_filled_level": "In with 3 O has 21% (and gains 0.65 e), In with 4 O has 15% (and gains 0.47 e)", "closest_of_those_metals": "In–In at 2.79 Å, against 3.33 in the perfect film"}, "from_the_chosen_site_Å": 2.67, "film's_change": {"furthest_move": "In by 0.59 Å", "move_over_0.5_Å": "1 In"}, "atoms_within_3.5_Å_xyz": "F 0.00 0.00 0.00; Ga -0.02 1.76 0.98; In -0.91 -1.25 1.34; O 2.05 0.24 -1.34; O -0.97 0.73 2.15; O -0.08 2.41 -0.82; O -1.01 -0.09 -2.49; Ga 0.84 -0.39 -2.55; O -0.04 -2.74 -0.07; O 1.88 1.65 1.34; In 2.49 -0.39 1.76; O -2.89 1.30 -0.27; O -2.74 -1.71 0.42; In -1.87 1.89 -2.01; In 2.12 2.33 -1.13", "its_own_atoms'_wavenumbers_cm⁻¹": [485, 347, 165], "trapped_electrons'_Kohn–Sham_level_from_the_conduction_edge_eV": {"r²SCAN": -0.6, "HSE06": -1.22, "DD-PBE0": -2.11, "HISS": -1.75, "HSE06, relaxed": -1.31}, "formation_energy_eV": {"r²SCAN": 0.66, "HSE06": 0.45, "DD-PBE0": 0.03, "HISS": 0.19, "HSE06, relaxed": 0.38}, "of_which_the_images'_correction_in_r²SCAN_eV": 0.08, "to_add_for_a_free_energy_eV": {"against": "1 bar of F₂ and 0.2 bar of O₂", "100 °C": -0.05}}], "between_the_charges'_forms_in_r²SCAN_Å": {"+1 and −1": 2.7}, "levels_from_the_conduction_edge_eV": {"(+1/−1)": {"r²SCAN": 1.1, "HSE06": 0.89, "DD-PBE0": 0.48, "HISS": 0.62, "HSE06, relaxed": 0.82}}, "stablest_of_these_charges_at_the_conduction_edge,_before_any_hop": {"r²SCAN": "+1", "HSE06": "+1", "DD-PBE0": "+1", "HISS": "+1", "HSE06, relaxed": "+1"}, "those_methods_agree_on_it": true, "formation_energy_of_this_site's_bare_vacancy,_before_any_settling_elsewhere,_by_charge_eV": {"+2": {"r²SCAN": 2.88, "HSE06": 3.04, "DD-PBE0": 3.91, "HISS": 3.96, "HSE06, relaxed": 3.16}, "0": {"r²SCAN": 3.17, "HSE06": 2.93, "DD-PBE0": 3.0, "HISS": 3.34, "HSE06, relaxed": 2.94}}, "energy_of_filling_it_from_½F₂,_with_electrons_at_the_conduction_edge_eV": {"from charge 0 to +1": {"r²SCAN": -4.71, "HSE06": -4.27, "DD-PBE0": -3.93, "HISS": -4.39, "HSE06, relaxed": -4.2}, "from charge +2 to +1": {"r²SCAN": -4.42, "HSE06": -4.37, "DD-PBE0": -4.84, "HISS": -5.02, "HSE06, relaxed": -4.41}}, "if_it_parts_into_that_vacancy_and_a_distant_ion": {"added_ions_compared_in_this_cell": 2, "formation_energy_of_the_lowest_at_−1_eV": {"r²SCAN": -3.42, "HSE06": -3.34, "DD-PBE0": -3.82, "HISS": -3.95, "HSE06, relaxed": -3.38}, "its_sum_with_the_neutral_vacancy's_eV": {"r²SCAN": -0.25, "HSE06": -0.41, "DD-PBE0": -0.82, "HISS": -0.62, "HSE06, relaxed": -0.44}, "that_sum_over_the_searched_form_at_−1_eV": {"r²SCAN": -0.9, "HSE06": -0.86, "DD-PBE0": -0.85, "HISS": -0.81, "HSE06, relaxed": -0.82}, "level_(+1/−1)_with_that_sum,_from_the_conduction_edge_eV": {"r²SCAN": 0.65, "HSE06": 0.46, "DD-PBE0": 0.05, "HISS": 0.22, "HSE06, relaxed": 0.41}}, "notes": ["At charge −1 the ion lies 2.7 Å from its site, so that form may be better seen as an added ion near a neutral vacancy.", "In r²SCAN, HSE06, DD-PBE0, HISS and relaxed HSE06 it's a shallow donor here, unless the ion can leave its site behind, and this form at −1 is at most metastable.", "HSE06's relaxation of the perfect film moved an atom by 0.5 Å, so its formation energies may include a change of the film's own."], "note_on_the_runs": "A run of rough relaxations has up to four, with the time of all and the steps of the longest.", "run_times": ["rough r²SCAN relaxations of a search, in our DFT code, 21 runs (174 atoms): 100 to 1,612 s each on 4 vCPUs (AMD EPYC, Intel Xeon).", "relaxations with a learned potential, and not DFT (174 atoms): 6 s on one shared H100.", "r²SCAN relaxation and single point, in our DFT code, 2 runs (174 atoms): 158 to 753 s each on 8 vCPUs (AMD EPYC, Intel Xeon).", "single points in HSE06, DD-PBE0, HISS, with the search for lower states, in our DFT code, 2 runs (174 atoms): 40 to 41 s each on one H100.", "HSE06 relaxation and single point, in our DFT code, 2 runs (174 atoms): 22 to 25 s each on one H100.", "r²SCAN force constants by finite differences, in our DFT code, 3 runs (174 atoms): 179 to 252 s each on 8 vCPUs (AMD EPYC).", "the molecule F₂ in each method, with its modes, in our DFT code (2 atoms): 118 s on 8 vCPUs (AMD EPYC).", "the molecule O₂ in each method, in our DFT code (2 atoms): 42 s on one H200.", "rough r²SCAN relaxations of a search, in our DFT code (174 atoms): 10 s on one H200.", "r²SCAN relaxation and single point, in our DFT code (174 atoms): 14 s on one H200.", "single points in HSE06, DD-PBE0, HISS, with the search for lower states, in our DFT code (174 atoms): 54 s on one H200.", "HSE06 relaxation and single point, in our DFT code (174 atoms): 26 s on one H200.", "single points in r²SCAN, HSE06, DD-PBE0, HISS, with the search for lower states, in our DFT code (174 atoms): 125 s on one H200.", "single points in HSE06, with the search for lower states, in our DFT code (174 atoms): 35 s on one H200."]}